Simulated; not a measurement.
{"formula": "CaTi4S8", "space_group": "R-3m", "property": "magnetic ground state among collinear orders", "method": {"name": "r²SCAN", "program": "dft", "known_error": "On metals with no moment on V to Ni or in an f shell in our tests, it told rightly whether a magnet has a net moment or is an antiferromagnet in 4 of 7, gave moments to 7 of 18 that have no magnetic order, and made weak magnets' moments several times too large. Its competing phases and elements may have used any of our builds. Put on one zero, their energies agreed within 0.13 meV per atom in nine of ten, but about one magnetic run in fifty ended in another state."}, "notes": ["The moments are spins alone, and a site's is that within a sphere whose radius is about 0.4 of its atom's shortest bond.", "A label such as Ti1 counts that element's sites, in the structure's order."], "caution": "Some of these results are doubtful; see the notes after them.", "values": {"magnetic_order": "ferromagnetic", "kind_of_order_is_decided_in_this_method": false, "net_moment_μB_per_formula_unit": 0.49, "magnetisation_T": 0.021, "site_moments_μB": {"Ti1": 0.23, "Ti2": 0.05}, "spin_polarisation_at_fermi_level_percent": -2, "list_of_orders": [{"order": "parallel spins", "energy_meV_per_magnetic_atom": 0}, {"order": "no moments", "energy_meV_per_magnetic_atom": 23}]}, "structure": {"cell": {"a": 6.878, "c": 20.168}, "sites": [["Ca", "3a", 0, 0, 0], ["Ti", "3b", 0, 0, 0.5], ["Ti", "9d", 0.5, 0, 0.5], ["S", "6c", 0, 0, 0.2361], ["S", "18h", 0.165, 0.835, 0.5711]], "relaxed_in": "r²SCAN", "starting_structure": "a calculated one from the Materials Project"}, "ground_state": {"method": "r²SCAN", "program": "dft", "energy_above_hull_meV_per_atom": 0}, "notes_on_the_results": {"notes": ["By their coarse meshes of k-points, the list's energies can be several meV off.", "The polarisation is averaged over about 0.1 eV, and is negative since it favours the minority spin.", "The magnetic order is undecided, since the lowest states are too close to rank with confidence. One of them has no moments, and the values are for another. DFT often gives a metal weak moments that the real one lacks, so this one's may not be real.", "This is the lowest state, but for one that is told of below, found from seven collinear starts. The list's distances and energies, per magnetic atom, are from rougher runs with fewer k-points, on the structure relaxed from parallel spins. With the two compared states relaxed and with the full k-points, the best other state lies 2.5 meV per magnetic atom higher. One rougher run, whose opposed spins are slight within the atomic spheres, ended 9.0 meV per magnetic atom below parallel spins, and isn't counted among the other states. The atoms that count as magnetic here are 1/4 of the Ti."]}}